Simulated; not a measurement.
{"formula": "EuNiIn2", "space_group": "Cmcm", "property": "electric field gradients and quadrupole couplings", "method": {"name": "r²SCAN", "program": "our DFT code", "known_error": "In our tests on 74 crystals, none a known magnet or with a U, 83 quadrupole couplings lay typically 10% from the measured ones, but small ones can be far off, and in four salts with nearly degenerate d orbitals Fe's Mössbauer splittings were mostly 1.6 to 3 times too large."}, "notes": ["The gradients are for atoms at rest. Vzz is the tensor's principal value of largest size. A coupling is the size of eQVzz/h, for the isotope's tabulated quadrupole moment Q (Stone, IAEA, INDC(NDS)-0833, 2021).", "Spin–orbit coupling is left out, which can move the gradients at and beside Eu and In. In our tests it moved some heavy elements' by next to nothing, and Bi's in Bi₂Se₃ by over half.", "The gradient at Ni is less sure than the known error says. In our repeats of gradients over 0.3 × 10²¹ V/m² that passed our other checks, our DFT code's and VASP's sizes differed by over a quarter at 17 of 48 sites of Ni and 12 of 44 of Ir, against 4% of all others.", "We haven't compared a gradient at Eu with measurement, so the known error doesn't cover it.", "The gradients are those of the magnetic state, whose order, uneven filling of the orbitals or slight distortion can give a site a gradient or an asymmetry that the structure's symmetry forbids. Where it makes a site's atoms differ, the largest is given. An NQR line leaves out the hyperfine field of that order, which would split it.", "The remaining notes are on the crystal's structure and ground state.", "r²SCAN puts Eu's filled 4f levels too high, which narrows the gap of a compound of divalent Eu or closes it, and its volume can be 5% too small.", "r²SCAN can choose the wrong magnetic order in a metal."], "caution": "Some of these results are doubtful; see the notes after them.", "values": {"sites": {"Eu": {"Vzz_1e21_V_per_m2": 8.44, "asymmetry": 0.58, "isotope": "151Eu", "quadrupole_coupling_size_MHz": 184, "highest_NQR_line_MHz": 52.3}, "Ni": {"Vzz_1e21_V_per_m2": -2.44, "asymmetry": 0.6, "isotope": "61Ni", "quadrupole_coupling_size_MHz": 9.55, "highest_NQR_line_MHz": 5.06}, "In": {"Vzz_1e21_V_per_m2": 9.0, "asymmetry": 0.29, "Vzz_axis": "along b", "isotope": "115In", "quadrupole_coupling_size_MHz": 168, "highest_NQR_line_MHz": 27.8}}}, "structure": {"cell": {"a": 4.37, "b": 10.64, "c": 7.615}, "sites": [["Eu", "4c", 0, 0.0573, 0.25], ["Ni", "4c", 0, 0.7808, 0.25], ["In", "8f", 0, 0.3457, 0.0529]], "relaxed_in": "r²SCAN", "starting_structure": "a measured one from the Crystallography Open Database"}, "ground_state": {"method": "r²SCAN", "program": "our DFT code", "energy_above_hull_meV_per_atom": 30, "magnetic_order": "ferromagnetic"}, "notes_on_the_results": {"notes": ["By Löwdin's projections, In's p orbital along the axis of Vzz holds 0.69 electrons, and the two across it 0.77 each on average. These counts move charge from anions to cations, so they compare only between sites with like neighbours, and to about 0.03 electron. In our tests an imbalance of under 0.2 electron followed the gradient poorly.", "At Eu and Ni, a coarser mesh of k-points may change the gradient by up to a quarter, or by 0.04 × 10²¹ V/m² where it is small.", "The remaining notes are on the crystal's structure and ground state.", "Learned potentials relaxed some other structures of this formula and put them higher, and DFT didn't calculate them, so one may still be lower."]}, "run_times": {"this_property": ["Our DFT code, r²SCAN single point with electric field gradients, 2 runs (8 atoms, spin-polarised): 67 s (1,080 k-points) and 1.7 min (2,240 k-points) on 16 vCPUs (AMD EPYC).", "Our DFT code, r²SCAN single point (8 atoms, 768 k-points, spin-polarised): 61 s on 16 vCPUs (AMD EPYC).", "Together these used 62 vCPU-minutes."]}}